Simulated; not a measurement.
{"formula": "BaSr3Ag", "space_group": "Cm", "property": "Bader charges", "method": {"name": "r²SCAN, with Bader's analysis of the density", "program": "our DFT code", "known_error": "In our tests on over 100 crystals, our DFT code's and VASP's mean charges of an element differed by 0.01 e in the median, and by about 0.3 e at most, in perchlorates, where our DFT code's match a calculation with all the electrons."}, "notes": ["Sites are numbered by element in the order of the structure's list, and are given only where an element's atoms differ by 0.05 e or more.", "A Bader charge is not an oxidation state: in a salt it's usually smaller, and in an alloy it also counts how the atoms share the space.", "Our own script averages the atoms' charges, and gives any maximum of the density on a bond between two like atoms of a non-metal or metalloid to those atoms.", "The remaining notes are on the crystal's structure and ground state.", "r²SCAN can give a metal moments that are too large, or that the real one lacks, and can choose the wrong order."], "caution": "Some of these results are doubtful; see the notes after them.", "values": {"mean_charges_e": null}, "structure": {"cell": {"a": 14.612, "b": 4.476, "c": 16.138, "beta": 114.39}, "sites": [["Ba", "2a", 0, 0, 0], ["Ba", "2a", 0.1133, 0, 0.2781], ["Sr", "2a", -0.0066, 0, 0.6413], ["Sr", "2a", 0.3299, 0, 0.7508], ["Sr", "2a", 0.3251, 0, 0.1301], ["Sr", "2a", 0.6657, 0, 0.5187], ["Sr", "2a", 0.6719, 0, 0.8828], ["Sr", "2a", 0.8741, 0, 0.3721], ["Ag", "2a", 0.3268, 0, 0.5092], ["Ag", "2a", 0.6739, 0, 0.1482]], "relaxed_in": "r²SCAN", "starting_structure": "a calculated one from the Alexandria database"}, "ground_state": {"method": "r²SCAN", "program": "our DFT code", "energy_above_hull_meV_per_atom": 8, "magnetic_order": "ferromagnetic", "kind_of_order_is_decided_in_this_method": false}, "notes_on_the_results": {"notes": ["A run for this analysis departs from the ground state's: a moment differs by 0.60 μB. So one of the two isn't converged, or they are in different states. For that reason its figures, which follow, don't count as the crystal's values.", "Bader charges, in e, as each element's mean: Ba +0.69, Sr +0.49 and Ag −2.14.", "Where an element's atoms differ, their charges by site are: Sr1 +0.55, Sr2 +0.31, Sr3 +0.69, Sr4 +0.75, Sr5 −0.16, Sr6 +0.79, Ag1 −2.24 and Ag2 −2.04.", "The atoms' regions have mean volumes, in Å³, of: Ba 44.7, Sr 45.6 and Ag 58.7.", "The remaining notes are on the crystal's structure and ground state.", "The crystal's relaxation moved far from the starting structure.", "The magnetic order is undecided, since no order with opposed spins was tried."]}, "run_times": {"this_property": ["Our DFT code, r²SCAN single point with Bader charges (10 atoms, 225 k-points, spin-polarised): 32 min on 16 vCPUs (AMD EPYC)."]}}